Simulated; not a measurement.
{"fragment": "cyclo[C(O)CCH2CH2CHCCH2CH2]", "formula": "C8H9O", "face": "Pt(111)", "about": "Part of a network of reactions for the thermal atomic layer deposition of Pt on itself. The slab was cut from the crystal at rev-vdW-DF2's lattice (a = 3.954 Å), and is 6.8 Å thick, with its lowest 50% of atoms held. In rev-vdW-DF2's tests of this slab with Cl, CO and an adatom, a finer k-mesh than the energies' moved an energy of adsorption by up to 0.02 eV (1.5%), a wider cell (where the site was the same) by 0.03 eV (1.7%), and more held layers by 0.04 eV (2.7%), where the percentages are of those energies' mean size.", "method": "Plane-wave PAW DFT. rev-vdW-DF2 made the structures and vibrations, from starts that learned potentials proposed, and r²SCAN+rVV10, optB88-vdW and RPBE are single points on those structures. optB88-vdW is close kin to rev-vdW-DF2, so their agreement shows little, and RPBE has no dispersion, so it binds large fragments too weakly. A star marks what is adsorbed. Each fragment is alone in its cell on a clean face, where a film that grows is crowded and rough. Energies are electronic, with no zero-point energy unless they say so. The slab is Pt76, with its lowest 38 atoms held, in a cell of 1.29 nm² by 25 Å, with a dipole correction. Its k-mesh is 2×2 shifted for structures and 3×3 shifted for energies, which are extrapolated from a Gaussian smearing of 0.2 eV. Each energy had a search for lower electronic states. rev-vdW-DF2's also tested for a magnet, and the other methods have spin only where it found one. Free molecules and solids were relaxed in rev-vdW-DF2 too, in cells and meshes of their own, and each method has one cutoff for them and the slab. Atoms count as bonded within 1.22 times the sum of their covalent radii plus 0.1 Å, and hollows of different stacking aren't told apart. Wavenumbers are with the slab held still, so by the reduced mass the stretch of a bond to one of its atoms is too low, by up to about half where that atom is much the lighter.", "search": "The learned potential PET-MAD relaxed 112 starts, which were made by docking it at random sites. It then tried 96 changes to the lowest. Another learned potential relaxed 144 more starts. DFT relaxed 2 of the proposed structures.", "known_errors": ["Against 9 binding energies of H, O and small molecules on Ru, Rh and Ir, derived from measurements, the mean absolute error was 0.33 eV (29% of the mean size) in rev-vdW-DF2, 0.49 (43%) in r²SCAN+rVV10, 0.33 (29%) in optB88-vdW and 0.29 (25%) in RPBE. In rev-vdW-DF2, all of them were too strong. RPBE's error is mostly that of NH₃ and two alkanes, which it binds too weakly or not at all. In rev-vdW-DF2, 7 differences between them of over 0.2 eV (0.61 on average) were 25% off, and 100% had the right sign. So rev-vdW-DF2 missed our pass mark (0.2 eV and 25%, with differences under 50% off and 85% right in sign). Trends between faces are barely tested. No measured case had a halogen, a precursor or a large ligand, or was on Mo or a compound.", "A random 75 early fragments were searched again, about three times as hard and from another seed. In rev-vdW-DF2 that found a state over 0.1 eV lower (3% of a mean formation energy) in 6 of them, by at most 0.8 eV. The larger ones among them had had about 50 to 65 starts on PET-MAD, where later ones have 112."], "first_starts_that_became_something_else_on_PET-MAD": {"[O][C]1[CH2][CH2][C]2[CH][CH2][CH2][C]12*": 13, "cyclo[C(O)CCH2CH2CCCH2CH2]* + H*": 7, "[C]1[CH][CH2][CH2][C]2[O][C]2[CH2][CH2]1*": 3, "cyclo[C(CO)CH2CH2CCHCH2CH2]*": 1}, "formation_energy_eV": {"reaction": "H2O(g) + 8 CH4(g) → cyclo[C(O)CCH2CH2CHCCH2CH2]* + 12.5 H2(g)", "rev-vdW-DF2": 7.66, "r²SCAN+rVV10": 8.26, "optB88-vdW": 7.72, "RPBE": 11.11, "range": "3.45 eV, 40% of their mean size (0.60 eV without RPBE)", "signs": "agree"}, "in_rev-vdW-DF2": {"bonded": "O to 1 Pt; C to 2 Pt (×2); C to 1 Pt", "bonds_to_the_slab_Å": {"O1–Pt(s)": [2.12], "C3–Pt(s)": [2.07, 2.13], "C10–Pt(s)": [2.1], "C12–Pt(s)": [2.04, 2.13]}, "own_bonds_Å": {"O1–C2": 1.27, "C2–C3": 1.47, "C3–C4": 1.53, "C4–C7": 1.56, "C7–C10": 1.53, "C10–C12": 1.49, "C12–C13": 1.53, "C2–C16": 1.51, "C13–C16": 1.56}, "bader_charge_e": -0.2, "bader_charges_e": {"O1": -1.03, "C2": 0.79, "C3": -0.15, "C4": 0.02, "C7": 0.04, "C10": -0.04, "C12": -0.12, "C13": 0.04, "C16": 0.03}, "work_function_eV": {"clean": 5.95, "with_it": 4.69}, "d_band_centre_of_the_bonded_atoms_when_clean_eV": -2.18, "largest_move_of_a_slab_atom_Å": 0.22, "wavenumbers_cm-1": "131 142 172 207 226 241 268 290 322 364 389 432 472 551 556 628 665 677 759 796 818 844 858 927 947 956 999 1010 1048 1083 1117 1146 1165 1171 1221 1233 1260 1263 1287 1311 1394 1397 1412 1417 1445 2713 2892 2896 2907 2917 2937 2967 2984 3037", "poses_and_their_eV_above_it_on_the_structures_mesh": [["O to 1 Pt; C to 2 Pt (×2); C to 1 Pt", 0.0], ["C to 2 Pt (×2); H to 1 Pt; C to 1 Pt", 0.24]], "structure_Å": "O1 0.00 0.00 2.11; C2 -0.97 0.75 2.43; C3 -1.35 1.99 1.74; C4 -2.20 2.98 2.55; H5 -1.65 3.23 3.48; H6 -2.22 3.94 1.99; C7 -3.67 2.62 2.93; H8 -3.70 2.22 3.96; H9 -4.24 3.57 2.97; C10 -4.44 1.63 2.06; H11 -5.43 1.43 2.52; C12 -3.74 0.37 1.71; C13 -3.11 -0.46 2.83; H14 -2.78 -1.43 2.41; H15 -3.89 -0.68 3.59; C16 -1.88 0.21 3.51; H17 -1.33 -0.56 4.06; H18 -2.18 0.99 4.21; Pt(s) 0.28 -0.09 0.01; Pt(s) -2.40 0.98 0.18; Pt(s) -0.18 2.71 0.19; Pt(s) -4.96 2.26 0.12; Pt(s) -4.64 -0.63 0.18"}, "run_times": ["a search for a fragment's poses with the learned potential PET-MAD (94 atoms): 823 s on 16 vCPUs (AMD EPYC).", "relaxations with a learned potential, and not DFT (94 atoms): 20 s on one shared H100.", "rev-vdW-DF2 relaxation of a slab, 3 runs (76 to 94 atoms): 85 to 302 s each on 16 vCPUs (Intel Xeon).", "rev-vdW-DF2 single point on a slab, with a search for lower electronic states, 3 runs (76 to 94 atoms): 26 to 482 s each on 16 vCPUs (AMD EPYC).", "r²SCAN+rVV10 single point on a slab, with a search for lower electronic states, 2 runs (76 to 94 atoms): 201 to 337 s each on 16 vCPUs (AMD EPYC, Intel Xeon).", "optB88-vdW single point on a slab, with a search for lower electronic states, 2 runs (76 to 94 atoms): 69 to 106 s each on 16 vCPUs (AMD EPYC).", "RPBE single point on a slab, with a search for lower electronic states, 2 runs (76 to 94 atoms): 88 to 213 s each on 16 vCPUs (Intel Xeon).", "rev-vdW-DF2 force constants of an adsorbate by finite differences in the DFT code, 3 runs (94 atoms): 857 to 1,625 s each on 16 vCPUs (AMD EPYC, Intel Xeon)."]}